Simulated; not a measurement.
{"formula": "Ba4CrSn3O12", "space_group": "Im-3m", "property": "Mössbauer parameters", "of": {"nucleus": "119Sn"}, "method": {"name": "r²SCAN", "program": "dft", "known_error": "In our tests its isomer shifts missed 27 measured ones by 0.12 mm/s on average, and its splittings were typically a quarter off, and too large for tin(II)."}, "notes": ["The parameters are for atoms at rest. Velocities are for the γ ray of 23.87 keV. They are calculated without the U, on the structure and in the magnetic order that r²SCAN+U gave. The splitting has the sign of eQVzz, for the excited level's tabulated quadrupole moment Q of −132 mb (Stone, IAEA, INDC(NDS)-0833, 2021).", "The hyperfine field rests on the calculated magnetic order, leaves out its orbital and dipolar parts, and isn't given as a value. At Sb in Pd₂MnSb it was 15% too large (Phys. Rev. C 13, OSTI 7362589).", "The isomer shift is against CaSnO₃ or SnO₂, from the density at the nucleus by a straight line that is fitted to the measured shifts of 27 sites. How well it ranks similar crystals hasn't been tested.", "Spin–orbit coupling is left out, which can move the gradients at and beside Sn. In our tests it moved some heavy elements' by next to nothing, and Bi's in Bi₂Se₃ by over half.", "The gradients are those of the magnetic state, whose order, uneven filling of the orbitals or slight distortion can give a site a gradient or an asymmetry that the structure's symmetry forbids.", "The remaining notes are on the crystal's structure and ground state.", "r²SCAN+U can choose the wrong magnetic order, or give one to a crystal that really has none."], "caution": "The crystal's structure or ground state is in some doubt; see the notes after the results.", "values": {"sites": {"Sn": {"isomer_shift_mm_per_s": 0.05, "quadrupole_splitting_mm_per_s": -0.31, "Vzz_1e21_V_per_m2": 3.74, "asymmetry": 0.04, "Vzz_axis": "along ⟨100⟩ (towards a neighbouring O)", "contact_hyperfine_field_T": null}}}, "structure": {"cell": {"a": 8.162}, "sites": [["Ba", "8c", 0.25, 0.25, 0.25], ["Cr", "2a", 0, 0, 0], ["Sn", "6b", 0, 0.5, 0.5], ["O", "12d", 0.25, 0, 0.5], ["O", "12e", 0.2418, 0, 0]], "relaxed_in": "r²SCAN+U (U = 1 eV on Cr)", "starting_structure": "a calculated one from the Alexandria database"}, "ground_state": {"method": "r²SCAN+U", "program": "dft", "energy_above_hull_meV_per_atom": 47, "magnetic_order": "ferromagnetic", "kind_of_order_is_decided_in_this_method": false}, "notes_on_the_results": {"notes": ["At Sn the calculation gives a contact hyperfine field of +1.8 T, counted as positive along the crystal's net spin moment.", "By Löwdin's projections, Sn's valence shell holds 0.74 s and 1.50 p electrons, of which the p orbital along the axis of Vzz holds 0.50 electrons, and the two across it 0.50 each on average. These counts move charge from anions to cations, so they compare only between sites with like neighbours, and to about 0.03 electron. In our tests an imbalance of under 0.2 electron followed the gradient poorly. In a few test crystals an s electron was worth about +3.6 mm/s of shift, and a p electron −0.4.", "The remaining notes are on the crystal's structure and ground state.", "The magnetic order is undecided, since the lowest states are too close to rank with confidence. The spins lie 7.1 Å or more apart and hardly couple, so they would be paramagnetic at all but the lowest temperatures.", "The gap depends on the order: in r²SCAN+U and on the same k-points, another state, with opposed spins and no net moment, has a gap that is 0.21 eV wider.", "The electrons with a U may settle in several states, and this is the lowest that a search found in this cell.", "In our tests on oxides of tetravalent or pentavalent Cr, so narrow a gap in r²SCAN with a U was typically a quarter of HSE06's. So it may be several times too narrow, though the only one that we could set against measurement was too wide."]}, "run_times": {"this_property": ["r²SCAN single point (20 atoms, 32 k-points, spin-polarised): 26 s on 4 vCPUs (AMD EPYC).", "r²SCAN single point, 2 runs (20 atoms, 175 k-points, spin-polarised): 22 to 24 s each on 16 vCPUs (AMD EPYC).", "r²SCAN single point with electric field gradients (20 atoms, 175 k-points, spin-polarised): 22 s on 16 vCPUs (AMD EPYC).", "Together these used 20 vCPU-minutes."]}}